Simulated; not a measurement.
{"formula": "ScAg2Zn9", "space_group": "R-3m", "property": "optical response and colour of a metal", "method": {"name": "r²SCAN", "program": "dft", "known_error": "In our tests on 21 metals, its reflectance near 633 nm missed the measured one by 4 percentage points in the median, but by 19 to 28 in copper, TiN and AuAl₂, and in an earlier test by 38 in VN."}, "notes": ["The spectrum is that of independent particles, without local fields or spin–orbit coupling. The free electrons' damping isn't calculated, but taken as 0.1 eV. The transitions between bands are smeared by 0.1 eV, and their lifetimes, which would smooth peaks and dips, are left out.", "A reflectance is a flat surface's at normal incidence, and the colour is that of its mirror reflection in daylight. They and ε are means over polarisations. The film is free-standing and has that mean ε, and the sunlight is AM1.5G. The sphere is far smaller than the wavelength, and a value for a range is a mean over photon energy. The dip is the lowest clear local minimum from 390 to 750 nm, and its place is only rough.", "The lowest plasmon is taken as the first energy at which ε₁ rises through zero with an ε₂ under 2, or under 5 if that zero is sharp. The strongest peak of energy loss can lie far higher. Over 8 eV ε₁ often grazes zero, so the plasmon can be many eV wide, and another zero could have counted. Its energy hasn't been tested against measurement."], "values": {"unscreened_plasma_energy_of_free_electrons_eV": 3.47, "least_unscreened_plasma_energy_over_polarisations_eV": 3.39, "polarisation_of_plasmon_and_onset": "none, as they are those of the mean ε", "lowest_plasmon_eV": 11.74, "interband_onset_eV": null, "reflectance_percent": {"450 nm": 64, "550 nm": 58, "633 nm": 59, "650 nm": 59}, "permittivity_at_633_nm": {"ε1": 3.7, "ε2": 28}, "dip_in_reflectance": {"wavelength_nm": 550, "reflectance_percent": 58}, "interband_ε2": {"0.5 eV": 86, "0.75 eV": 50, "1 eV": 41, "1.25 eV": 43, "1.5 eV": 32, "2 eV": 28, "3 eV": 22, "5 eV": 4.7}, "colour_CIELAB": {"L*": 81, "a*": 2, "b*": -5, "C*": 5}, "sunlight_absorbed_by_an_opaque_piece_percent": 37, "daylight_through_a_10_nm_film_percent": 15, "width_of_hyperbolic_range_eV": 0.0, "absorption_of_a_small_sphere_in_water_um2_per_um3": {"400 to 700 nm": 9.5, "700 to 1350 nm": 4.1}, "mean_interband_ε2_from_800_to_2500_nm": 48}, "structure": {"cell": {"a": 5.08, "c": 24.614}, "sites": [["Sc", "3a", 0, 0, 0], ["Ag", "6c", 0, 0, 0.138], ["Zn", "3b", 0, 0, 0.5], ["Zn", "6c", 0, 0, 0.3333], ["Zn", "18h", 0.1645, 0.8355, 0.2481]], "relaxed_in": "r²SCAN", "starting_structure": "a calculated one from the Alexandria database"}, "ground_state": {"method": "r²SCAN", "program": "dft", "energy_above_hull_meV_per_atom": 25, "magnetic_order": "none"}, "notes_on_the_results": {"notes": ["The free electrons' plasma energy is 3.47 eV (3.5 across c and 3.4 along c). The mean ε₁ first rises through zero at 0.87 eV, but with an ε₂ of 47 that is too damped to count as a plasmon. The lowest zero that is sharp, or has little loss, is the plasmon at 11.74 eV.", "The mean ε₂ of the transitions between bands is already over 1 at 0.3 eV, the lowest energy that is looked at, so no onset is given. A clear window, in which it stays under 1 just above the plasmon, is looked for only where the plasmon lies under 5 eV.", "At 633 nm, by axis, ε is 9.2 + 31i across c and −7.1 + 20i along c. Depending on the polarisation, it reflects 57% across c and 62% along c, a contrast of 4 points by the unrounded values.", "The absorption of a small sphere of it in water has no strong, clear peak between 0.5 and 5 eV, but rises to 81 μm² per μm³ by 5 eV. The sphere's plasmon needs ε₁ near −3.5 and a small ε₂.", "From 0.50 eV to 1.28 eV, ε₁ is negative for one polarisation and positive for another, and that is the widest of several such stretches. But to count as hyperbolic it has to be larger in size than ε₂ in both, and no such range is 0.05 eV wide. Within that stretch it comes nearest at 0.72 eV, where ε is −24 + 65i across c and 19 + 38i along c."]}, "run_times": {"this_property": ["r²SCAN single point with independent-particle optics (12 atoms, 392 k-points, 140 bands, k·p interpolation between the k-points): 90 s on 4 vCPUs (AMD EPYC)."]}}